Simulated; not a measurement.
{"material": "amorphous Al₀.₆Zr₀.₄O₁.₄₆N₀.₁₆ on InAs", "family": "amorphous insulators on silicon, germanium and other cubic channels", "design": {"channel": "InAs", "host": "Al", "guest": "Zr", "share": 0.4, "nitrogen": 0.1}, "what": "band alignment of amorphous Al₀.₆Zr₀.₄O₁.₄₆N₀.₁₆ and InAs(001), as the mean of 10 stacks", "method": "A stack is periodic, with two abrupt interfaces on InAs(001), and has no native oxide, interlayer, hydrogen or fixed charge. Both of the channel's faces end in In. The insulator has just enough extra anions to take the electrons of the faces' cut bonds. The insulator was melted and quenched between the faces by the learned potential PET-MAD, with every mass set to 25 u, under restraints that keep the channel whole, its back bonds free of anions, the anions apart and the film unpolarised. Then r²SCAN relaxed it for up to about eight steps at one k-point, with the channel's inner planes held, and lined up the two sides by the potentials at their atoms. The insulator's edges are medians over 6 cells of the glass alone, which PET-MAD quenched and r²SCAN relaxed. They are from PBE0 with 1/ε∞ of exact exchange, in one snapshot of PET-MAD's zero-point and 300 K vibrations. The channel's edges are HSE06's at r²SCAN's lattice, with the valence edge raised as spin–orbit coupling raises r²SCAN's. The code is our DFT code, but for the channel's lattice and spin–orbit shift and the glass's ε∞, which are VASP's. The optical permittivity is from r²SCAN in VASP.", "check_against_measurements": {"summary": "This method failed its check, against internal photoemission from one group on 12 channels and photoemission from seven groups on silicon. Between channels, a change in the insulator's conduction edge over the channel's valence edge was 0.68 eV off (root mean square), where 0.5 was allowed and predicting no change gives 0.70. A change of insulator was 0.69 eV off for electrons, against 0.64, and 0.87 for holes, against 0.92. Without silica, both were about twice as far off as predicting no change. Against internal photoemission, the conduction edges of insulators other than silica lay 0.5 eV too low on silicon, on average, and 0.5 eV too high on germanium. Barriers for holes were 0.7 eV too high on average, and Al₂O₃'s and HfO₂'s on silicon 0.9 to 2.3 eV too high. Nine of the alloy channels weren't compared, SiGe among them. The channel's gap, which the barrier for electrons subtracts, is unchecked, as are the density, the permittivity and the bonds.", "properties": {}}, "caveats": ["The potential feels no long-range field, and it sets where the ions near the interface end up, and so the interface's dipole. Melting eight pairs again in r²SCAN moved their mean barriers by up to 0.7 eV, and the standard errors leave that out.", "A stack has a gap if r²SCAN gives it over 0.3 eV at its one k-point. The others are averaged in, and the mean is unsound if they are the majority.", "By our own rule, a cell is partly crystallised if its cations' strongest Bragg peak is over half a perfect crystal's. Glassy ones have 0.15 to 0.4 of it, and some lie between.", "The hybrid's gaps of these glasses can miss those of real films by about 2 eV either way. Silica's is 9.9 eV against a measured 8.9 (Afanas'ev and Stesmans, 2000)."], "against_photoemission": "This very pair wasn't compared. In the check's Al₂O₃ on InAs, the insulator's conduction edge over the channel's valence edge is 0.26 eV above one group's measured value, and the barrier for holes is 0.80 eV above what follows from that group's gap of the insulator. Nitrogen moves the valence edge, and this design may miss by another amount.", "percent_of_stacks_with_a_gap": 100.0, "channel_gap_ev": 0.236, "values": {"electron_barrier_ev": 3.157, "hole_barrier_ev": 2.363, "insulator_gap_ev": 5.757, "density_g_cm3": 4.093, "optical_permittivity": 3.715}, "standard_errors_of_sampling": {"electron_barrier_ev": 0.114, "hole_barrier_ev": 0.143, "insulator_gap_ev": 0.128, "density_g_cm3": 0.036, "optical_permittivity": 0.034}, "standard_deviation_between_stacks_ev": 0.303, "with_the_glass_edges_from": {"r2scan": {"electron_barrier_ev": 2.445, "hole_barrier_ev": 1.222}, "hse06": {"electron_barrier_ev": 2.746, "hole_barrier_ev": 1.886}, "dielectric_dependent_pbe0_at_rest": {"electron_barrier_ev": 3.164, "hole_barrier_ev": 2.38}}, "partly_crystallised_but_counted_with_the_rest": {"stacks": "0 of 10", "cells_of_the_glass": "0 of 6"}, "definitions": "The barrier for holes is the channel's valence edge less the insulator's, and that for electrons is the insulator's conduction edge less the channel's. By our own rule, the glass's valence edge passes over one filled level for every 20 anions, which in oxides usually puts it 0.2 to 0.7 eV under the highest, and with nitrogen can put it further. Its conduction edge passes over up to as many empty levels that are spread over fewer than ten atoms.", "run_times": ["r²SCAN and HSE06 on the channel's crystal in our DFT code (8 atoms): 52 s on 16 vCPUs (AMD EPYC).", "melt, quench and vibrations of the glass with PET-MAD, 6 runs (118 atoms): 1,166 to 4,016 s each on 4 vCPUs (AMD EPYC, Intel Xeon).", "r²SCAN relaxation of the glass in our DFT code, 6 runs (118 atoms): 136 to 766 s each on 16 vCPUs (AMD EPYC, Intel Xeon).", "levels of the glass in our DFT code, once with HSE06 and twice with dielectric-dependent PBE0, 6 runs (118 atoms): 195 to 764 s each on 16 vCPUs (AMD EPYC, Intel Xeon).", "melt and quench of the insulator on the channel with PET-MAD, 10 runs (270 atoms): 1,027 to 1,771 s each on 16 vCPUs (AMD EPYC).", "r²SCAN relaxation of the stack in our DFT code, 10 runs (270 atoms): 375 to 849 s each on 16 vCPUs (AMD EPYC, Intel Xeon)."]}